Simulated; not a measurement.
{"material": "Au(001) on Ti-ended Ti₅Si₃(0001) (Mn₅Si₃ structure)", "family": "metal films on ceramics with which they would react", "design": {"metal": "Au(001)", "substrate": "Ti5Si3(0001):Ti"}, "interface": "Au(001) on Ti-ended Ti₅Si₃(0001) (Mn₅Si₃ structure)", "metal_structure": "fcc", "model": "A clean film on a clean face, at 0 K. It is strained to a common cell with at least six of its atoms to a layer, and never to a smaller one or a multiple of that, even where the two lattices match, so it usually meets the face at many different sites. The work of adhesion is the work to part them, or twice the metal's surface energy if that is less. The contact angle follows from it by the Young–Dupré equation.", "method": "r²SCAN+rVV10 with PAW at 450 eV, in the DFT code. The learned potential PET-MAD searched for the face's reconstruction and the film's placing, and DFT relaxed the lowest that it found, with the ceramic's lower half held and the film's outer layers rigid. There is no dipole correction. Each material's crystal and surface energy, and an insulator's band edges, were calculated once beforehand, and aren't among this design's timed runs.", "check_against_measurements": {"summary": "This method failed its check. On 45 pairs that would react, changes in the work of adhesion were 1.3 J/m² from those of liquid drops, mostly read at second hand, where 0.45 was allowed and predicting none gives 0.94. Under half of the large changes had the right sign. The drops' works were divided by 0.78, for temperature. A real drop lies on the products of its reaction, while this film lies on the unreacted crystal. The angle was not scored, and the height and any barrier are unchecked.", "properties": {}}, "warnings": ["This face's ending names its highest atoms, or an ionic crystal's highest cation, which needn't make up its whole outer plane.", "To fit the cell, the film is strained by over 7% in one direction, far more than a thick film would hold. The work to part is that strained film's, while the metal's surface energy, which sets the contact angle and caps the work of adhesion, is the unstrained one."], "caution": "Some of these results are doubtful; see the notes after them.", "work_of_adhesion_J_per_m2": 2.79, "work_to_part_J_per_m2": 3.7, "work_to_part_before_sides_relax_J_per_m2": 4.51, "work_to_part_by_PET_MAD_J_per_m2": 3.2, "given_back_as_sides_relax_J_per_m2": {"film": 0.58, "ceramic": 0.23}, "contact_angle_degrees": 0, "metal_surface_energy_J_per_m2": 1.39, "ceramic_surface_energy_mean_of_both_faces_J_per_m2": 2.35, "first_layer_above_highest_ceramic_atom_angstrom": 1.05, "first_layer_to_nearest_ceramic_atom": {"Au–Ti": {"least_angstrom": 2.59, "mean_angstrom": 2.74, "film_atoms": 12, "film_atoms_near_the_least": 12, "near_means_within_angstrom": 0.35}, "Au–Si": {"least_angstrom": 2.52, "mean_angstrom": 2.89, "film_atoms": 12, "film_atoms_near_the_least": 6, "near_means_within_angstrom": 0.35}}, "in_the_top_angstrom_of_a_cell_of_the_bare_face": "2 Ti", "area_angstrom2": 95.7, "film_principal_strains": [0.0465, -0.0937], "angle_as_laid_between_film_shortest_in_plane_bond_and_face_shortest_repeat_degrees": 10.9, "k_mesh": [4, 2, 1], "crystals": ["Ti₅Si₃ is indexed in P63/mcm, with a = 7.432 Å, c = 5.100 Å, as DFT relaxed it. It started from the Crystallography Open Database's entry 1541130, which PET-MAD relaxed first."], "structure_relaxed_by_PET_MAD": {"cell_angstrom": [[-3.716, 6.436, 0.0], [-11.148, -6.436, 0.0], [0.0, 0.0, 28.106]], "elements": ["Ti", "Ti", "Ti", "Ti", "Ti", "Ti", "Si", "Si", "Si", "Si", "Si", "Si", "Ti", "Ti", "Ti", "Ti", "Ti", "Ti", "Ti", "Ti", "Ti", "Ti", "Si", "Si", "Si", "Si", "Si", "Si", "Ti", "Ti", "Ti", "Ti", "Ti", "Ti", "Ti", "Ti", "Ti", "Ti", "Si", "Si", "Si", "Si", "Si", "Si", "Ti", "Ti", "Ti", "Ti", "Ti", "Ti", "Ti", "Ti", "Ti", "Ti", "Si", "Si", "Si", "Si", "Si", "Si", "Ti", "Ti", "Ti", "Ti", "Au", "Au", "Au", "Au", "Au", "Au", "Au", "Au", "Au", "Au", "Au", "Au", "Au", "Au", "Au", "Au", "Au", "Au", "Au", "Au", "Au", "Au", "Au", "Au", "Au", "Au", "Au", "Au", "Au", "Au", "Au", "Au", "Au", "Au", "Au", "Au", "Au", "Au", "Au", "Au", "Au", "Au", "Au", "Au", "Au", "Au", "Au", "Au"], "positions_angstrom": [[-5.559, 0.001, 5.673], [-12.991, 0.001, 5.673], [-4.653, 4.814, 5.672], [-8.369, -1.622, 5.672], [-12.084, -4.812, 5.672], [-8.368, 1.624, 5.672], [-2.872, 0.001, 5.5], [-10.304, 0.001, 5.5], [-5.994, 2.489, 5.5], [-9.71, -3.947, 5.5], [-13.426, -2.487, 5.503], [-5.994, -2.487, 5.503], [-3.716, 2.146, 6.614], [-11.147, 2.146, 6.614], [-3.714, -2.144, 6.614], [-11.146, -2.144, 6.614], [-1.835, 0.001, 8.087], [-9.267, 0.001, 8.087], [-6.514, 1.591, 8.088], [-10.23, -4.845, 8.088], [-13.945, -1.59, 8.089], [-6.513, -1.59, 8.089], [-4.486, 0.0, 8.052], [-11.918, 0.0, 8.052], [-5.188, 3.886, 8.053], [-8.904, -2.55, 8.053], [-12.62, -3.885, 8.052], [-8.904, 2.551, 8.052], [-3.716, -2.145, 9.327], [-11.148, -2.145, 9.327], [-3.716, 2.145, 9.327], [-7.432, -4.291, 9.327], [-5.576, -0.003, 10.62], [-13.025, 0.003, 10.621], [-4.64, 4.83, 10.618], [-8.351, -1.59, 10.628], [-0.926, 1.604, 10.63], [-8.355, 1.601, 10.627], [-2.927, -0.004, 10.617], [-10.367, 0.005, 10.631], [-5.963, 2.534, 10.613], [-9.684, -3.889, 10.63], [-2.252, 3.897, 10.624], [-5.964, -2.538, 10.62], [-3.712, 2.133, 11.964], [-11.146, 2.161, 11.97], [-3.714, -2.158, 11.963], [-11.162, -2.136, 11.971], [-1.879, -0.007, 13.104], [-9.336, 0.018, 13.16], [-6.477, 1.619, 13.088], [-10.222, -4.779, 13.152], [-2.78, 4.804, 13.131], [-6.481, -1.646, 13.131], [-4.458, -0.018, 13.099], [-11.929, 0.021, 13.089], [-5.189, 3.857, 13.081], [-8.92, -2.539, 13.105], [-1.49, 2.565, 13.123], [-8.901, 2.558, 13.129], [-7.354, 4.249, 14.657], [-11.186, -2.07, 14.628], [-3.728, 2.11, 14.656], [-11.185, 2.162, 14.619], [-10.418, 0.093, 16.047], [-11.968, 4.972, 15.309], [-13.439, 2.674, 15.97], [-15.746, -1.448, 15.266], [-16.885, 6.445, 15.308], [-15.816, 1.41, 15.322], [-18.027, -0.078, 16.233], [-16.92, -3.774, 16.305], [-17.081, 3.809, 16.095], [-20.612, 0.009, 15.264], [-9.587, 3.741, 16.04], [-11.849, 7.924, 15.305], [-7.43, 1.55, 18.272], [-9.346, 4.962, 18.404], [-10.135, 2.067, 18.196], [-11.217, -0.622, 18.461], [-12.122, 5.393, 18.125], [-12.796, 2.702, 18.503], [-13.853, 0.031, 18.084], [-14.932, -2.598, 18.335], [-15.584, 3.144, 18.244], [-16.521, 0.574, 18.376], [-17.757, -2.07, 18.307], [-19.415, 1.13, 18.344], [-9.223, 0.562, 20.556], [-11.081, 3.78, 20.556], [-12.01, 1.098, 20.556], [-12.939, -1.584, 20.556], [-13.868, 4.316, 20.556], [-14.797, 1.634, 20.556], [-15.726, -1.048, 20.556], [-16.654, -3.729, 20.556], [-17.584, 2.17, 20.556], [-18.512, -0.511, 20.556], [-8.294, 3.243, 20.556], [-10.152, 6.461, 20.556], [-7.365, 1.634, 22.606], [-9.223, 4.852, 22.606], [-10.152, 2.171, 22.606], [-11.081, -0.511, 22.606], [-12.01, 5.389, 22.606], [-12.939, 2.707, 22.606], [-13.868, 0.025, 22.606], [-14.796, -2.656, 22.606], [-15.726, 3.243, 22.606], [-16.654, 0.562, 22.606], [-17.583, -2.12, 22.606], [-19.441, 1.098, 22.606]]}, "structure_relaxed_by_DFT": {"cell_angstrom": [[-3.716, 6.436, 0.0], [-11.148, -6.436, 0.0], [0.0, 0.0, 28.106]], "elements": ["Ti", "Ti", "Ti", "Ti", "Ti", "Ti", "Si", "Si", "Si", "Si", "Si", "Si", "Ti", "Ti", "Ti", "Ti", "Ti", "Ti", "Ti", "Ti", "Ti", "Ti", "Si", "Si", "Si", "Si", "Si", "Si", "Ti", "Ti", "Ti", "Ti", "Ti", "Ti", "Ti", "Ti", "Ti", "Ti", "Si", "Si", "Si", "Si", "Si", "Si", "Ti", "Ti", "Ti", "Ti", "Ti", "Ti", "Ti", "Ti", "Ti", "Ti", "Si", "Si", "Si", "Si", "Si", "Si", "Ti", "Ti", "Ti", "Ti", "Au", "Au", "Au", "Au", "Au", "Au", "Au", "Au", "Au", "Au", "Au", "Au", "Au", "Au", "Au", "Au", "Au", "Au", "Au", "Au", "Au", "Au", "Au", "Au", "Au", "Au", "Au", "Au", "Au", "Au", "Au", "Au", "Au", "Au", "Au", "Au", "Au", "Au", "Au", "Au", "Au", "Au", "Au", "Au", "Au", "Au", "Au", "Au"], "positions_angstrom": [[-5.559, 0.001, 5.673], [-12.991, 0.001, 5.673], [-4.653, 4.814, 5.672], [-8.369, -1.622, 5.672], [-12.084, -4.812, 5.672], [-8.368, 1.624, 5.672], [-2.872, 0.001, 5.5], [-10.304, 0.001, 5.5], [-5.994, 2.489, 5.5], [-9.71, -3.947, 5.5], [-13.426, -2.487, 5.503], [-5.994, -2.487, 5.503], [-3.716, 2.146, 6.614], [-11.147, 2.146, 6.614], [-3.714, -2.144, 6.614], [-11.146, -2.144, 6.614], [-1.835, 0.001, 8.087], [-9.267, 0.001, 8.087], [-6.514, 1.591, 8.088], [-10.23, -4.845, 8.088], [-13.945, -1.59, 8.089], [-6.513, -1.59, 8.089], [-4.486, 0.0, 8.052], [-11.918, 0.0, 8.052], [-5.188, 3.886, 8.053], [-8.904, -2.55, 8.053], [-12.62, -3.885, 8.052], [-8.904, 2.551, 8.052], [-3.716, -2.145, 9.327], [-11.148, -2.145, 9.327], [-3.716, 2.145, 9.327], [-7.432, -4.291, 9.327], [-5.578, -0.003, 10.598], [-13.035, 0.004, 10.591], [-4.643, 4.829, 10.599], [-8.35, -1.583, 10.596], [-0.927, 1.6, 10.606], [-8.354, 1.598, 10.603], [-2.936, -0.007, 10.607], [-10.378, 0.005, 10.623], [-5.959, 2.539, 10.606], [-9.682, -3.883, 10.62], [-2.253, 3.891, 10.608], [-5.961, -2.542, 10.603], [-3.708, 2.129, 11.943], [-11.143, 2.163, 11.94], [-3.714, -2.164, 11.943], [-11.167, -2.143, 11.941], [-1.857, -0.012, 13.037], [-9.323, 0.016, 13.098], [-6.491, 1.597, 13.027], [-10.233, -4.799, 13.089], [-2.786, 4.813, 13.067], [-6.492, -1.632, 13.061], [-4.458, -0.025, 13.099], [-11.932, 0.02, 13.065], [-5.187, 3.849, 13.086], [-8.924, -2.54, 13.082], [-1.486, 2.555, 13.131], [-8.903, 2.552, 13.139], [-7.357, 4.235, 14.602], [-11.192, -2.073, 14.558], [-3.718, 2.089, 14.598], [-11.196, 2.169, 14.556], [-10.432, 0.085, 15.939], [-11.977, 4.972, 15.28], [-13.447, 2.672, 15.876], [-15.746, -1.433, 15.252], [-16.893, 6.445, 15.282], [-15.824, 1.391, 15.345], [-18.04, -0.089, 16.153], [-16.913, -3.77, 16.224], [-17.088, 3.801, 15.992], [-20.629, 0.01, 15.252], [-9.597, 3.747, 15.938], [-11.845, 7.916, 15.325], [-7.447, 1.552, 18.173], [-9.305, 4.923, 18.306], [-10.146, 2.068, 18.061], [-11.185, -0.606, 18.356], [-12.091, 5.369, 18.047], [-12.795, 2.706, 18.387], [-13.829, 0.013, 18.004], [-14.925, -2.627, 18.227], [-15.564, 3.173, 18.113], [-16.501, 0.611, 18.263], [-17.72, -2.055, 18.207], [-19.429, 1.106, 18.231], [-9.224, 0.561, 20.406], [-11.082, 3.78, 20.406], [-12.011, 1.098, 20.406], [-12.94, -1.584, 20.406], [-13.868, 4.316, 20.406], [-14.798, 1.634, 20.406], [-15.726, -1.048, 20.406], [-16.655, -3.729, 20.406], [-17.584, 2.17, 20.406], [-18.513, -0.511, 20.406], [-8.295, 3.243, 20.406], [-10.153, 6.461, 20.406], [-7.366, 1.634, 22.456], [-9.224, 4.852, 22.456], [-10.153, 2.17, 22.456], [-11.082, -0.511, 22.456], [-12.01, 5.388, 22.456], [-12.94, 2.707, 22.456], [-13.868, 0.025, 22.456], [-14.797, -2.657, 22.456], [-15.726, 3.243, 22.456], [-16.655, 0.561, 22.456], [-17.584, -2.12, 22.456], [-19.442, 1.098, 22.456]]}, "work_of_adhesion_is_capped": "The calculated work to part is larger than the metal's own work of cohesion, so the work of adhesion is the latter. The work to part is the interface's, and a margin of under about 0.1 J/m² doesn't settle which would break first.", "notes_on_the_results": {"known_limit": "The work to part is the strained film's, while the metal's surface energy is the unstrained one. The contact angle, the cap on the work of adhesion and any interface energy therefore mix the two, and may be biased where the strain changes the film's area by over 5%, as it does in this cell. The size of that bias wasn't calculated. ", "warnings": ["The first layer's atoms have moved sideways against one another by 1.3 Å in rms, so that layer has turned or rearranged under the rest of the film, and the results are for that structure. In PET-MAD this placing takes 3.20 J/m² to part, against a median of 3.20 for all 16.", "By PET-MAD's energies of known phases, these two would react, by 0.08 eV an atom. This is their contact before any new phase has grown."]}, "run_times": ["search of a film's placings with PET-MAD (112 atoms): 154 s on 16 vCPUs (Intel Xeon).", "r²SCAN+rVV10 relaxation of a slab, 6 runs (48 to 112 atoms): 60 to 1,159 s each on 16 vCPUs (AMD EPYC, Intel Xeon)."]}